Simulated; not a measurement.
{"formula": "Li4CrMoO6", "space_group": "C2", "property": "band gap", "method": {"name": "HSE06, without phonons or spin–orbit coupling", "program": "dft", "known_error": "In our tests on 44 magnetic insulators of 3d metals, HSE06 missed the measured gap, mostly an edge of absorption, by 0.7 eV on average, and was usually too wide."}, "notes": ["Whether the gap is direct is judged in the zone of the magnetic cell, which is twice as large as the crystal's primitive cell and folds its bands.", "An atomic sphere holds only a third to three quarters of a 4d or 5d ion's spin.", "The remaining notes are on the crystal's structure and ground state.", "The gap in r²SCAN+U may be too narrow, but a U on Mo or W can also open a gap in a crystal that is really a metal.", "r²SCAN+U can choose the wrong magnetic order, or give one to a crystal that really has none."], "caution": "Some of these results are doubtful; see the notes after them.", "structure": {"cell": {"a": 5.043, "b": 8.856, "c": 5.06, "beta": 108.49}, "sites": [["Li", "2a", 0, 0, 0], ["Li", "2a", 0, 0.3155, 0], ["Li", "2a", 0, 0.6324, 0], ["Li", "2b", 0, 0.1452, 0.5], ["Cr", "2b", 0, 0.4887, 0.5], ["Mo", "2b", 0, 0.8156, 0.5], ["O", "4c", 0.2287, 0.651, 0.737], ["O", "4c", 0.2422, 0.8274, 0.2772], ["O", "4c", 0.2479, 0.4769, 0.2665]], "relaxed_in": "r²SCAN+U (U = 1 eV on Cr and 2.7 eV on Mo)", "starting_structure": "a calculated one from the Open Quantum Materials Database"}, "values": {"band_gap_eV": 2.03, "gap_type": "indirect", "least_direct_gap_eV": 2.07, "sizes_of_the_largest_moments_within_atomic_spheres_μB": {"Cr": 2.42, "Mo": 0.5}}, "ground_state": {"method": "r²SCAN+U", "program": "dft", "energy_above_hull_meV_per_atom": 21, "band_gap_eV": 1.62, "magnetic_order": "antiferromagnetic"}, "notes_on_the_results": {"notes": ["HSE06 can hold up moments and open a false gap in a compound of a 4d or 5d metal that is really a metal, as many ruthenates and molybdates are."]}, "run_times": {"this_property": ["HSE06 single point with band energies, 2 runs (24 atoms, 32 k-points, bands at 2 k-points, spin-polarised): 36 to 39 s each on 16 vCPUs.", "PBEsol+U single point, 2 runs (24 atoms, 12 k-points, spin-polarised): 10 to 16 s each on 4 vCPUs (Intel Xeon).", "PBEsol+U search for the lowest filling of the orbitals (24 atoms, 12 k-points, spin-polarised, light settings): 2.0 min on 4 vCPUs (Intel Xeon).", "Together these used 30 vCPU-minutes."]}}